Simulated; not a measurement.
{"formula": "RbKNa2I4", "space_group": "P2/m", "property": "refractive index and optical absorption", "method": {"name": "r²SCAN with spin–orbit coupling, by independent particles, with the shift that would give HSE06's gap without the coupling, and without excitons, local fields or phonons", "program": "dft", "known_error": "In our tests it missed 15 measured gaps of compounds of Tl, Pb or Bi by 0.4 eV on average, mostly too low, and eight refractive indices were 4% too high."}, "notes": ["Each transition is smeared by 0.1 eV, which limits how well an onset is placed.", "The onsets rest on HSE06's gap, which is too narrow in such halides, and leave out excitons, which lower a real edge and so take back part of that error. In our tests on five, that gap lay from 1.5 eV under the measured edge of absorption to 0.3 above it.", "The remaining notes are on the crystal's structure and ground state.", "The gap of a halide in r²SCAN+rVV10 is typically 25 to 35% too narrow, by our tests.", "With spin–orbit coupling a gap in r²SCAN+rVV10 is usually too narrow, so it needn't be nearer the real one than the gap without."], "values": {"refractive_index_at_long_wavelengths": 1.78, "electronic_permittivity": 3.17, "refractive_index_at_589_nm": 1.82, "birefringence_at_long_wavelengths": 0.006, "birefringence_at_589_nm": 0.006, "abbe_number": 25, "onset_of_direct_absorption_at_1_per_μm_eV": 4.49, "onset_above_band_gap_eV": 0.03, "onset_of_direct_absorption_at_10_per_μm_eV": 5.57, "direct_absorption_at_589_nm_per_μm": 0, "efficiency_of_an_ideal_solar_cell_0.5_μm_thick_by_direct_absorption_percent": 0.0}, "structure": {"cell": {"a": 8.238, "b": 4.749, "c": 8.414, "beta": 109}, "sites": [["Rb", "1a", 0, 0, 0], ["K", "1e", 0.5, 0.5, 0], ["Na", "1f", 0, 0.5, 0.5], ["Na", "1g", 0.5, 0, 0.5], ["I", "2m", 0.2459, 0, 0.7221], ["I", "2n", 0.2659, 0.5, 0.282]], "relaxed_in": "r²SCAN+rVV10", "starting_structure": "a calculated one from the Alexandria database"}, "ground_state": {"method": "r²SCAN+rVV10", "program": "dft", "energy_above_hull_meV_per_atom": 16, "magnetic_order": "none"}, "notes_on_the_results": {"notes": ["Every transition is moved up by 0.32 eV, which without the coupling would make the least direct gap 4.78 eV, as in HSE06. The coupling narrows r²SCAN's least direct gap by 0.32 eV, to 4.14 eV, which the shift makes 4.46 eV. It narrows r²SCAN's band gap by 0.32 eV, and the same change turns the 4.78 eV in HSE06 into 4.46 eV.", "Up to 11 eV, the mean ε₂, smoothed by 0.1 eV, has peaks of 6.2 at 6.8 eV and 5.6 at 8.7 eV.", "Without the coupling, by the same functional and shift, absorption would reach 1 per μm at 4.79 eV, which is 0.01 eV above its band gap of 4.78 eV; the index at 589 nm would be 1.82; the Abbe number would be 25.8; a film's efficiency would be 0.0%."]}, "run_times": {"this_property": ["r²SCAN single point, 2 runs (8 atoms): 8 s (32 k-points) and 23 s (120 k-points) on 4 vCPUs (Intel Xeon).", "r²SCAN single point with band energies (8 atoms, 32 k-points, bands at 88 k-points): 14 s on 16 vCPUs (Intel Xeon).", "r²SCAN single point with band energies (8 atoms, 32 k-points, bands at 5 k-points): 12 s on 4 vCPUs (Intel Xeon).", "HSE06 single point (8 atoms, 16 k-points): 8 s on 16 vCPUs (Intel Xeon).", "r²SCAN+SOC single point with band energies (8 atoms, 32 k-points, with a search for the band edges over many further k-points): 6 s on 16 vCPUs (AMD EPYC).", "r²SCAN+SOC single point with independent-particle optics (8 atoms, 48 k-points, 1,296-point k-mesh for the optics, 210 bands): 3.4 min on 16 vCPUs (AMD EPYC).", "r²SCAN single point with independent-particle optics (8 atoms, 48 k-points, 1,296-point k-mesh for the optics, 105 bands): 61 s on 16 vCPUs (Intel Xeon).", "r²SCAN single point with independent-particle optics (8 atoms, 54 k-points, 105 bands, k·p interpolation between the k-points): 66 s on 4 vCPUs (Intel Xeon).", "Together these used 85 vCPU-minutes."]}}